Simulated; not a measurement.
{"formula": "Sr3V2H2O5", "space_group": "Immm", "property": "surface energy and band edges", "of": {"face": "(1 0 1)", "terminations": ["H, with Sr at 0.35 Å and H at 0.69 Å beneath it as cut", "Sr, with O at 0.44 Å beneath it as cut"]}, "method": {"name": "r²SCAN on a slab, with HSE06 for the band edges that are marked so", "program": "dft", "known_error": "Magnets with a gap are untested, and on ten faces of other crystals ionisation energies were on average 0.8 eV too low in r²SCAN and 0.4 eV off in HSE06, and up to 1.7 and 1.1 too low."}, "notes": ["The slab was started in the crystal's magnetic order, and no other was tried at the face.", "The band edges are the crystal's own, and leave out the face's states in the gap, which either side may hold.", "The moments are sizes, for each element's outermost atoms, however deep those lie. Each is within a sphere whose radius is about 0.4 of its atom's shortest bond, so a change in that bond at the face changes the value by that alone.", "The cut breaks 24.5 Sr–O (2.62 to 2.68 Å), 4.9 Sr–H (2.69 Å) and 4.9 V–H (1.83 Å) bonds per nm², for the two new faces together.", "The slab's two sides differ, so its energy and stress are their means, and any pair of numbers is in the order of the terminations.", "The slab's atoms weren't shaken in DFT, so any distortion that orders the orbitals at the face may have been missed. In our tests with a U on six faces whose ions have a choice of orbitals, shaking lowered two surface energies, by 12 and 23%.", "The slab is bare and stoichiometric. A learned potential (PET-OMat) chose its cut and starting positions, from which r²SCAN relaxed it, with its middle held. A reconstruction may have been missed.", "The remaining notes are on the crystal's structure and ground state.", "r²SCAN can choose the wrong magnetic order, or give one to a crystal that really has none."], "caution": "Some of these results are doubtful; see the notes after them.", "structure": {"cell": {"a": 3.66, "b": 3.908, "c": 20.593}, "sites": [["Sr", "2a", 0, 0, 0], ["Sr", "4i", 0, 0, 0.1861], ["V", "4i", 0, 0, 0.4035], ["O", "2c", 0.5, 0.5, 0], ["O", "4i", 0, 0, 0.3071], ["O", "4j", 0.5, 0, 0.0951], ["H", "4j", 0.5, 0, 0.4037]], "relaxed_in": "r²SCAN", "starting_structure": "a calculated one from the Materials Cloud three-dimensional crystals database, as copied in the data set Massive Atomic Diversity", "slab": {"atoms": 120, "thickness_A": 18.0, "surface_cell": {"a": 7.82, "b": 10.64, "gamma": 100.6}}}, "values": {"mean_surface_energy_J_per_m2": 1.26, "ionisation_energy_eV": [2.24, 2.5], "electron_affinity_eV": [1.53, 1.79], "ionisation_energy_hse06_eV": [3.38, 3.14], "electron_affinity_hse06_eV": [0.76, 0.53], "filled_surface_states_above_valence_top_eV": 0.34, "mean_tensile_surface_stress_averaged_over_directions_N_per_m": 0.6, "outer_atoms_move_out_from_slab_middle_A": [{"H": 0.07}, {"Sr": -0.27}], "moment_within_spheres_of_topmost_atoms_μB": [{"V": 1.33}, {"V": 1.25}], "their_moment_within_spheres_in_the_crystal_μB": [{"V": 1.27}, {"V": 1.27}]}, "ground_state": {"method": "r²SCAN", "program": "dft", "energy_above_hull_meV_per_atom": 0, "magnetic_order": "antiferromagnetic"}, "notes_on_the_results": {"notes": ["HSE06 changes the step in potential across the face by 0.6 eV, far more than usual, so its band edges are less sure.", "Another cut of this face gives 1.18 J/m².", "The remaining notes are on the crystal's structure and ground state.", "Without a U, the gap in r²SCAN of a compound with moments on an open d shell can be several times too narrow."]}, "run_times": {"this_property": ["The learned potential PET-OMat, first guess at the structure, which DFT may not use (24 atoms): 10 s on 4 vCPUs (AMD EPYC).", "The learned potential PET-OMat, screening and relaxations of candidate slabs, 4 runs: from 58 s (at most 96 atoms, 1 face) to 6.8 min (at most 96 atoms, 10 faces) on 16 vCPUs, summing to 13 min.", "r²SCAN relaxation in a fixed cell, 10 runs (spin-polarised, cell with vacuum): from 12 s (24 atoms, 25 k-points, 3 steps) to 7.6 min (144 atoms, 6 k-points, 7 steps) on 16 vCPUs (AMD EPYC), summing to 36 min.", "r²SCAN single point, 21 runs (spin-polarised): from 12 s (24 atoms, 36 k-points, cell with vacuum) to 21 min (120 atoms, 42 k-points, cell with vacuum) on 16 vCPUs (AMD EPYC), summing to 70 min.", "r²SCAN single point (24 atoms, 9 k-points, spin-polarised, cell with vacuum): 21 s on 4 vCPUs (AMD EPYC).", "r²SCAN single point with band energies, 6 runs (spin-polarised): from 11 s (24 atoms, 80 k-points, bands at 1 k-point) to 14 min (144 atoms, 12 k-points, bands at 17 k-points, cell with vacuum) on 16 vCPUs (AMD EPYC), summing to 38 min.", "r²SCAN single point with band energies (24 atoms, 32 k-points, bands at 1 k-point, spin-polarised): 13 s on 4 vCPUs (AMD EPYC).", "HSE06 single point with band energies (24 atoms, 32 k-points, bands at 3 k-points, spin-polarised): 54 s on 16 vCPUs (AMD EPYC).", "HSE06 single point, 5 runs (spin-polarised, cell with vacuum): from 61 s (24 atoms, 9 k-points) to 19 min (96 atoms, 6 k-points) on 16 vCPUs (AMD EPYC), summing to 57 min.", "Together these used 57 vCPU-hours.", "These runs were for 5 cuts of its faces together."]}}